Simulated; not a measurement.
{"formula": "Sc5GaAl2", "space_group": "I4/mcm", "property": "optical response and colour of a metal", "method": {"name": "r²SCAN", "program": "dft", "known_error": "In our tests on 21 metals, its reflectance near 633 nm missed the measured one by 4 percentage points in the median, but by 19 to 28 in copper, TiN and AuAl₂, and in an earlier test by 38 in VN."}, "notes": ["The spectrum is that of independent particles, without local fields or spin–orbit coupling. The free electrons' damping isn't calculated, but taken as 0.1 eV. The transitions between bands are smeared by 0.1 eV, and their lifetimes, which would smooth peaks and dips, are left out.", "A reflectance is a flat surface's at normal incidence, and the colour is that of its mirror reflection in daylight. They and ε are means over polarisations. The film is free-standing and has that mean ε, and the sunlight is AM1.5G. The sphere is far smaller than the wavelength, and a value for a range is a mean over photon energy.", "The lowest plasmon is taken as the first energy at which ε₁ rises through zero with an ε₂ under 2, or under 5 if that zero is sharp. The strongest peak of energy loss can lie far higher. Over 8 eV ε₁ often grazes zero, so the plasmon can be many eV wide, and another zero could have counted. Its energy hasn't been tested against measurement."], "structure": {"cell": {"a": 7.525, "c": 11.893}, "sites": [["Sc", "4c", 0, 0, 0], ["Sc", "16l", 0.1602, 0.6602, 0.154], ["Ga", "4a", 0, 0, 0.25], ["Al", "8h", 0.3675, 0.8675, 0]], "relaxed_in": "r²SCAN", "starting_structure": "a calculated one from the Alexandria database"}, "values": {"unscreened_plasma_energy_of_free_electrons_eV": 2.01, "least_unscreened_plasma_energy_over_polarisations_eV": 1.6, "polarisation_of_plasmon_and_onset": "across c", "lowest_plasmon_eV": 13.96, "interband_onset_eV": null, "reflectance_percent": {"450 nm": 43, "550 nm": 45, "633 nm": 50, "650 nm": 52}, "permittivity_at_633_nm": {"ε1": -3.2, "ε2": 12}, "interband_ε2": {"0.5 eV": 62, "0.75 eV": 57, "1 eV": 42, "1.25 eV": 27, "1.5 eV": 23, "2 eV": 11, "3 eV": 9.4, "5 eV": 7.0}, "plasmonic_quality_−ε1/ε2_at_633_nm": 0.28, "colour_CIELAB": {"L*": 74, "a*": 1, "b*": 3, "C*": 3}, "sunlight_absorbed_by_an_opaque_piece_percent": 44, "daylight_through_a_10_nm_film_percent": 37, "width_of_hyperbolic_range_eV": 0.0, "absorption_of_a_small_sphere_in_water_um2_per_um3": {"400 to 700 nm": 22, "700 to 1350 nm": 6.1}, "mean_interband_ε2_from_800_to_2500_nm": 41}, "ground_state": {"method": "r²SCAN", "program": "dft", "energy_above_hull_meV_per_atom": 65, "magnetic_order": "none"}, "notes_on_the_results": {"notes": ["The free electrons' plasma energy is 2.01 eV (2.2 across c and 1.6 along c). The plasmon is given for light polarised across c, where the crystal conducts best. That polarisation's ε₁ first rises through zero at 2.06 eV, but with an ε₂ of 9.2 that is too damped to count as a plasmon. The lowest zero that is sharp, or has little loss, is the plasmon at 13.96 eV.", "Up to 8 eV, the mean ε₂ of the transitions between bands has a local peak of 8.9 at 6.3 eV. For light polarised across c, the ε₂ of the transitions between bands is already over 1 at 0.3 eV, the lowest energy that is looked at, so no onset is given. A clear window, in which it stays under 1 just above the plasmon, is looked for only where the plasmon lies under 5 eV.", "At 633 nm, by axis, ε is −1.5 + 9.2i across c and −6.5 + 16i along c. Depending on the polarisation, it reflects 45% across c and 60% along c, a contrast of 15 points.", "The absorption of a small sphere of it in water has no strong, clear peak between 0.5 and 5 eV, but rises to 54 μm² per μm³ by 5 eV. The sphere's plasmon needs ε₁ near −3.5 and a small ε₂.", "From 2.06 eV to 3.58 eV, ε₁ is negative for one polarisation and positive for another, and that is the widest of several such stretches. But to count as hyperbolic it has to be larger in size than ε₂ in both, and no such range is 0.05 eV wide. Within that stretch it comes nearest at 3.16 eV, where ε is 2.1 + 9.9i across c and −2.2 + 8.4i along c."]}, "run_times": {"this_property": ["r²SCAN single point with independent-particle optics (16 atoms, 200 k-points, 100-point k-mesh for the optics, 221 bands, k·p interpolation between the k-points): 2.6 min on 4 vCPUs (AMD EPYC)."]}}